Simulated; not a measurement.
{"formula": "EuThGe2O7", "space_group": "C2", "property": "magnetic ground state among collinear orders", "method": {"name": "r²SCAN", "program": "dft", "known_error": "On compounds whose moments are Eu's in our tests, it told rightly whether a magnet has a net moment or is an antiferromagnet in 40 of 65, gave a net moment to 25 of the 51 antiferromagnets, and gave moments to all 6 that have no magnetic order. Its competing phases and elements may have used any of our builds. Put on one zero, their energies agreed within 0.13 meV per atom in nine of ten, but about one magnetic run in fifty ended in another state."}, "notes": ["The moments are spins alone, and a site's is that within a sphere whose radius is about 0.4 of its atom's shortest bond.", "The values with spin–orbit coupling rest on a further run, with no atom moved and the spins started along c. All the others leave it out.", "The polarisation is averaged over about 0.1 eV.", "r²SCAN can make the volume of a compound of divalent Eu 5% too small.", "r²SCAN can choose the wrong magnetic order in a metal."], "caution": "Some of these results are doubtful; see the notes after them.", "structure": {"cell": {"a": 7.397, "b": 9.492, "c": 4.991, "beta": 101.17}, "sites": [["Eu", "2a", 0, 0, 0], ["Th", "2a", 0, 0.6032, 0], ["Ge", "4c", 0.216, 0.2865, 0.4208], ["O", "2b", 0, 0.2377, 0.5], ["O", "4c", 0.1228, 0.7925, 0.2743], ["O", "4c", 0.2085, 0.4417, 0.2307], ["O", "4c", 0.238, 0.6415, 0.7737]], "relaxed_in": "r²SCAN", "starting_structure": "a calculated one from the Alexandria database"}, "values": {"magnetic_order": "ferromagnetic", "kind_of_order_is_decided_in_this_method": false, "net_moment_μB_per_formula_unit": 6.98, "magnetisation_T": 0.47, "site_moments_μB": {"Eu": 6.7}, "spin_polarisation_at_fermi_level_percent": 99, "with_spin_orbit": {"sizes_of_spin_moments_μB": {"Eu": 6.66}, "net_spin_moment_μB_per_formula_unit": 6.96}, "without_it_on_the_same_k_points": {"sizes_of_spin_moments_μB": {"Eu": 6.7}, "net_spin_moment_μB_per_formula_unit": 6.99}, "list_of_orders": [{"order": "parallel spins", "energy_meV_per_magnetic_atom": 0}, {"order": "spins opposed in none of the Eu–Eu pairs at 4.99 Å and half at 6.02 Å", "energy_meV_per_magnetic_atom": 0.6}, {"order": "spins opposed in all of the Eu–Eu pairs at 4.99 Å and half at 6.02 Å", "energy_meV_per_magnetic_atom": 0.8}, {"order": "spins opposed in all of the Eu–Eu pairs at 4.99 Å and none at 6.02 Å", "energy_meV_per_magnetic_atom": 0.8}]}, "ground_state": {"method": "r²SCAN", "program": "dft", "energy_above_hull_meV_per_atom": 64}, "notes_on_the_results": {"notes": ["By their coarse meshes of k-points, the list's energies can be several meV off.", "One spin's valence bands overlap the other's conduction bands, or nearly do, so the crystal isn't a half-metal. For that and for its polarisation, the Fermi level is found with no smearing, since smearing would put it beyond both of those edges.", "Going by its formulas, the lowest mixture of competing phases holds more trivalent Eu than the crystal does. r²SCAN binds that ion too weakly, and so puts the crystal too low against that mixture.", "The magnetic order is undecided, since the lowest states are too close to rank with confidence. One of them has opposed spins and no net moment, and the values are for another.", "This is the lowest state found from six collinear starts. The list's distances and energies, per Eu, are from rougher runs with fewer k-points, on the structure relaxed from parallel spins. With the full k-points, and relaxed only where that promised a gain, the best other state lies 0.4 meV per Eu higher. The list leaves out further states, from +0.9 up.", "It isn't a half-metal: the minority spin has a gap of 4.63 eV, but the Fermi level lies 0.09 eV above it. r²SCAN puts europium's filled 4f states too high, which often closes a gap, and then makes its magnetic order and spin polarisation unreliable. In that functional the crystal's electrons nearly fill whole bands, so the real one may well be a semiconductor."]}}